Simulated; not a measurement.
{"material": "amorphous La₀.₈Be₀.₂O₁.₀₂N₀.₂₅ on monolayer WS₂", "family": "amorphous insulators on monolayer channels", "design": {"channel": "WS2", "host": "La", "guest": "Be", "share": 0.2, "nitrogen": 0.2}, "what": "one cell of amorphous La₀.₈Be₀.₂O₁.₀₂N₀.₂₅", "formula": "Be9La35N11O45", "method": "Quenched from the melt with the learned potential PET-MAD, which also gave the vibrations, and relaxed with its cell in r²SCAN (our DFT code). The gap with vibrations is from one snapshot, so its difference from the gap at rest is noisy. A gap is at Γ. It passes over one filled level for every 20 anions, and up to as many empty ones that are spread over fewer than ten atoms. The optical permittivity is from r²SCAN in VASP.", "check_against_measurements": {"summary": "This method failed its check, against 20 barriers for holes by photoemission on MoS₂ and WS₂ of one or more layers. A change of insulator was 1.31 eV off (root mean square), where 0.5 was allowed and predicting no change gives 1.28. The values were 1.0 eV off, and the worst, one each of TiO₂ and ZnO, 2.5 eV. Three changes of channel on silica were 0.95 eV off, against 0.57. Six conduction edges by internal photoemission were from 0.4 eV too low to 1.4 eV too high. These figures are from before hydrogen was tethered to the anions in the melt. The channel's gap, which the barrier for electrons subtracts, is unchecked, as are the density, the permittivity and the bonds.", "properties": {}}, "caveats": ["By our own rule, a cell is partly crystallised if its cations' strongest Bragg peak is over half a perfect crystal's. Glassy ones have 0.15 to 0.4 of it, and some lie between.", "The hybrid's gaps of these glasses can miss those of real films by about 2 eV either way. Silica's is 9.9 eV against a measured 8.9 (Afanas'ev and Stesmans, 2000)."], "quench_ps": 13.8, "partly_crystallised": false, "density_g_cm3": 5.9, "optical_permittivity_zz": 4.685, "gap_ev": {"r2scan": 2.389, "hse06": 3.143, "dielectric_dependent_pbe0": 3.607, "dielectric_dependent_pbe0_with_vibrations": 3.373}, "cations": {"Be": {"anions_around": 3.444, "median_bond_angstrom": 1.652}, "La": {"anions_around": 6.4, "median_bond_angstrom": 2.471}}, "largest_force_left_ev_angstrom": 0.049, "structure_from_learned_potential": {"lattice_angstrom": [[11.795, 0.0, 0.0], [0.0, 11.795, 0.0], [0.0, 0.0, 11.795]], "sites_fractional": [["Be", 0.4607, 0.5573, 0.9213], ["Be", 0.2901, 0.5263, 0.8949], ["Be", 0.9726, 0.839, 0.4027], ["La", 0.3866, 0.7962, 0.6195], ["La", 0.615, 0.6653, 0.7544], ["O", 0.7375, 0.5467, 0.4741], ["O", 0.0339, 0.177, 0.3058], ["La", 0.7136, 0.9561, 0.1811], ["O", 0.6005, 0.7597, 0.9448], ["O", 0.382, 0.4643, 0.9784], ["O", 0.5752, 0.4843, 0.63], ["N", 0.9287, 0.3645, 0.0312], ["O", 0.585, 0.523, 0.9044], ["La", 0.4993, 0.3441, 0.8071], ["O", 0.5143, 0.6413, 0.1437], ["O", 0.9723, 0.4746, 0.2542], ["O", 0.0526, 0.9775, 0.1996], ["O", 0.4147, 0.8764, 0.239], ["La", 0.9083, 0.1752, 0.7158], ["N", 0.0497, 0.2243, 0.5769], ["La", 0.4326, 0.8084, 0.0479], ["O", 0.9847, 0.368, 0.7967], ["Be", 0.688, 0.1741, 0.8272], ["N", 0.5548, 0.7087, 0.5369], ["La", 0.4737, 0.7041, 0.3463], ["O", 0.7146, 0.2919, 0.7776], ["La", 0.1857, 0.7482, 0.889], ["La", 0.8314, 0.1025, 0.4126], ["O", 0.7949, 0.0588, 0.5958], ["O", 0.0485, 0.1981, 0.9195], ["O", 0.7604, 0.4621, 0.1702], ["O", 0.2434, 0.1714, 0.0972], ["O", 0.7891, 0.0926, 0.8578], ["La", 0.1346, 0.3891, 0.6509], ["N", 0.793, 0.1493, 0.1688], ["La", 0.4338, 0.1224, 0.0301], ["La", 0.4234, 0.4667, 0.1826], ["La", 0.6621, 0.3737, 0.3208], ["O", 0.5422, 0.8908, 0.7328], ["O", 0.8254, 0.8879, 0.0076], ["La", 0.2125, 0.3251, 0.9767], ["La", 0.6948, 0.6356, 0.0632], ["O", 0.291, 0.4428, 0.7785], ["O", 0.9229, 0.6091, 0.0775], ["La", 0.2404, 0.2404, 0.2912], ["La", 0.4692, 0.0436, 0.3651], ["La", 0.1833, 0.0489, 0.872], ["La", 0.1837, 0.607, 0.4455], ["O", 0.1642, 0.5457, 0.9462], ["O", 0.7623, 0.7559, 0.2087], ["La", 0.9095, 0.6783, 0.6271], ["O", 0.2915, 0.615, 0.2743], ["N", 0.0142, 0.713, 0.7961], ["La", 0.854, 0.6367, 0.3316], ["N", 0.0379, 0.7407, 0.3235], ["O", 0.5579, 0.9704, 0.067], ["O", 0.3291, 0.2041, 0.8718], ["O", 0.2933, 0.5971, 0.6125], ["O", 0.1823, 0.7516, 0.0894], ["La", 0.4406, 0.072, 0.7129], ["La", 0.1341, 0.0438, 0.5583], ["La", 0.2163, 0.8559, 0.2745], ["N", 0.208, 0.3972, 0.4453], ["O", 0.768, 0.8027, 0.7204], ["O", 0.2989, 0.7805, 0.4458], ["O", 0.071, 0.9064, 0.9475], ["Be", 0.3283, 0.5629, 0.7304], ["La", 0.6747, 0.8935, 0.5551], ["La", 0.6517, 0.9442, 0.888], ["La", 0.7251, 0.2852, 0.0454], ["O", 0.2138, 0.0448, 0.3603], ["N", 0.374, 0.6389, 0.8408], ["O", 0.2673, 0.9739, 0.6971], ["La", 0.7584, 0.4141, 0.6258], ["N", 0.5635, 0.1481, 0.8754], ["O", 0.0042, 0.514, 0.5486], ["O", 0.799, 0.5639, 0.7471], ["O", 0.4682, 0.9753, 0.5356], ["O", 0.0314, 0.0219, 0.7294], ["La", 0.1306, 0.5666, 0.1579], ["Be", 0.0729, 0.0427, 0.3177], ["Be", 0.6002, 0.5702, 0.5053], ["La", 0.9772, 0.8154, 0.1118], ["N", 0.6624, 0.9995, 0.3706], ["O", 0.3445, 0.9544, 0.9489], ["O", 0.0053, 0.9695, 0.4162], ["O", 0.7979, 0.3002, 0.4508], ["N", 0.5241, 0.5038, 0.382], ["O", 0.4262, 0.2472, 0.3605], ["La", 0.409, 0.3921, 0.507], ["Be", 0.897, 0.46, 0.1357], ["O", 0.4493, 0.2552, 0.6436], ["Be", 0.9771, 0.3096, 0.9176], ["La", 0.916, 0.8955, 0.8248], ["La", 0.9985, 0.3499, 0.4101], ["La", 0.9806, 0.1466, 0.1124], ["O", 0.5565, 0.3163, 0.1435], ["La", 0.9497, 0.5434, 0.89], ["O", 0.866, 0.7965, 0.4704], ["O", 0.2357, 0.3981, 0.1597]]}, "structure_after_r2scan": {"lattice_angstrom": [[12.083, -0.072, -0.199], [-0.072, 11.735, -0.534], [-0.199, -0.534, 11.574]], "sites_fractional": [["Be", 0.4766, 0.5638, 0.9709], ["Be", 0.315, 0.5194, 0.905], ["Be", 0.977, 0.8426, 0.4165], ["La", 0.369, 0.8261, 0.6541], ["La", 0.6046, 0.6638, 0.7589], ["O", 0.7357, 0.5411, 0.4695], ["O", 0.0271, 0.1723, 0.2958], ["La", 0.6967, 0.9523, 0.1731], ["O", 0.618, 0.776, 0.9673], ["O", 0.3958, 0.4439, 0.98], ["O", 0.5407, 0.4876, 0.6617], ["N", 0.9173, 0.3569, 0.038], ["O", 0.5985, 0.5219, 0.9228], ["La", 0.5001, 0.3684, 0.8143], ["O", 0.4909, 0.6289, 0.1057], ["O", 0.9771, 0.4771, 0.2605], ["O", 0.0438, 0.9646, 0.194], ["O", 0.4046, 0.8713, 0.2397], ["La", 0.9279, 0.1824, 0.728], ["N", 0.0445, 0.2403, 0.5808], ["La", 0.4302, 0.8101, 0.0254], ["O", 0.0226, 0.3641, 0.8283], ["Be", 0.711, 0.1841, 0.819], ["N", 0.5683, 0.7112, 0.5345], ["La", 0.4525, 0.7215, 0.3628], ["O", 0.7529, 0.3015, 0.7838], ["La", 0.1697, 0.7184, 0.8828], ["La", 0.8274, 0.0929, 0.4194], ["O", 0.7899, 0.0732, 0.6041], ["O", 0.0539, 0.1877, 0.9363], ["O", 0.7646, 0.4697, 0.1832], ["O", 0.2728, 0.1519, 0.0718], ["O", 0.8047, 0.1056, 0.8674], ["La", 0.1335, 0.4156, 0.6567], ["N", 0.7729, 0.1436, 0.1659], ["La", 0.4616, 0.1671, 0.0351], ["La", 0.4099, 0.4655, 0.1933], ["La", 0.6656, 0.3743, 0.3137], ["O", 0.5388, 0.9095, 0.742], ["O", 0.8468, 0.9257, 0.011], ["La", 0.2194, 0.3162, 0.9529], ["La", 0.6853, 0.6302, 0.0803], ["O", 0.3123, 0.4414, 0.759], ["O", 0.9137, 0.5942, 0.0809], ["La", 0.2291, 0.2287, 0.2697], ["La", 0.4691, 0.0429, 0.3609], ["La", 0.2002, 0.0304, 0.8745], ["La", 0.1768, 0.6144, 0.4578], ["O", 0.1916, 0.526, 0.9478], ["O", 0.7831, 0.7691, 0.2035], ["La", 0.8772, 0.6582, 0.6247], ["O", 0.2819, 0.6134, 0.2792], ["N", 0.9805, 0.6842, 0.8085], ["La", 0.8659, 0.6407, 0.3294], ["N", 0.0428, 0.738, 0.3374], ["O", 0.533, 0.9906, 0.0567], ["O", 0.3516, 0.2047, 0.8536], ["O", 0.2644, 0.6368, 0.6621], ["O", 0.1598, 0.7402, 0.0913], ["La", 0.4619, 0.0999, 0.7021], ["La", 0.141, 0.0648, 0.5541], ["La", 0.2047, 0.8479, 0.2753], ["N", 0.2173, 0.4031, 0.4583], ["O", 0.7554, 0.8113, 0.7321], ["O", 0.2935, 0.7838, 0.4644], ["O", 0.075, 0.8996, 0.9357], ["Be", 0.3392, 0.5739, 0.7456], ["La", 0.6674, 0.8938, 0.5594], ["La", 0.6626, 0.9603, 0.8922], ["La", 0.7326, 0.2827, 0.0393], ["O", 0.205, 0.0477, 0.3532], ["N", 0.3963, 0.6294, 0.8699], ["O", 0.2822, 0.0064, 0.6819], ["La", 0.7023, 0.3804, 0.6155], ["N", 0.5895, 0.1682, 0.871], ["O", 0.0082, 0.5261, 0.5406], ["O", 0.7691, 0.5444, 0.7323], ["O", 0.472, 0.9669, 0.5272], ["O", 0.0458, 0.0195, 0.7229], ["La", 0.1251, 0.5551, 0.1515], ["Be", 0.0645, 0.0418, 0.312], ["Be", 0.6107, 0.5872, 0.4721], ["La", 0.9653, 0.8018, 0.097], ["N", 0.6571, 0.9925, 0.3667], ["O", 0.3089, 0.8701, 0.8774], ["O", 0.0044, 0.9754, 0.4168], ["O", 0.7951, 0.2938, 0.4473], ["N", 0.5237, 0.5095, 0.3736], ["O", 0.4133, 0.246, 0.3355], ["La", 0.4108, 0.3926, 0.5018], ["Be", 0.8954, 0.4618, 0.1403], ["O", 0.514, 0.2582, 0.6103], ["Be", 0.9918, 0.3033, 0.9416], ["La", 0.9246, 0.8968, 0.8143], ["La", 0.9868, 0.3471, 0.4091], ["La", 0.9509, 0.1095, 0.091], ["O", 0.5576, 0.3282, 0.1365], ["La", 0.9038, 0.5145, 0.8822], ["O", 0.8745, 0.801, 0.4835], ["O", 0.2288, 0.3841, 0.1487]]}, "run_times": ["r²SCAN and HSE06 on the channel in our DFT code, 2 runs (3 to 12 atoms): 22 to 28 s each on 16 vCPUs (AMD EPYC, Intel Xeon).", "melt, quench and vibrations of the glass with PET-MAD, 6 runs (100 atoms): 1,671 to 2,107 s each on 4 vCPUs (AMD EPYC).", "r²SCAN relaxation of the glass in our DFT code, 6 runs (100 atoms): 109 to 633 s each on 16 vCPUs (AMD EPYC).", "levels of the glass in our DFT code, once with HSE06 and twice with dielectric-dependent PBE0, 6 runs (100 atoms): 277 to 577 s each on 16 vCPUs (AMD EPYC).", "melt and quench of the film with PET-MAD, 16 runs (123 atoms): 926 to 7,064 s each on 4 vCPUs (AMD EPYC, Intel Xeon).", "relaxation of the sheet on the film with PET-MAD and D3, 16 runs (159 atoms): 321 to 2,666 s each on 4 vCPUs (AMD EPYC, Intel Xeon).", "r²SCAN+rVV10 relaxation of the stack in our DFT code, 16 runs (159 atoms): 98 to 328 s each on 16 vCPUs (AMD EPYC, Intel Xeon)."]}